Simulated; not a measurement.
{"formula": "NbF5", "space_group": "C2/m", "property": "the cohesive energy", "method": {"name": "diffusion Monte Carlo on cohesion, starting from the crystal as relaxed in r²SCAN+rVV10", "program": "QMCPACK 4.4.0; Quantum ESPRESSO 7.5", "as_run": ["QMCPACK calculated the energy by diffusion Monte Carlo, with the nodes of LDA's orbitals, for the structure that r²SCAN+rVV10 relaxed, and moved no atom."], "by_quantity": ["cohesive energy: diffusion Monte Carlo"], "in_general": "Fixed-node diffusion Monte Carlo on LDA's orbitals with ccECP pseudopotentials, extrapolated from two supercells and two time steps, without vibrations or spin–orbit coupling. In our tests this set-up missed twelve simple crystals' measurements without zero-point energy (Goldzak et al., 2022) by 0.05 eV per atom on average and 0.12 at most. r²SCAN's average was 0.06. This set-up missed some compounds of Ti or later groups' metals by up to 0.8. Quantum ESPRESSO gives the crystal's orbitals and size corrections, and QMCPACK its energy. The free atoms are QMCPACK's on PySCF's orbitals, or PySCF's alone for H, Li, Be, Na and Mg. Our own scripts extrapolate the energies.", "caveats": ["In our tests, compounds of Nb, Mo, Rh, Pd, W and Pt were bound too weakly, by up to 1.5 eV for each such atom, so the cohesive energy of NbF₅ may be up to 0.25 eV per atom too low, beyond its error.", "The error is that of the walks' statistics and of the extrapolation from two supercells to an endless crystal, with an allowance for the fixed nodes and the pseudopotentials. That allowance, 0.06 eV per atom, mostly cancels between two forms of one formula. But a run scatters by about 0.02, or about its statistical error where that is larger, and such scatter doesn't cancel."]}, "notes": ["QMCPACK calculated the energy by diffusion Monte Carlo, with the nodes of LDA's orbitals, for the structure that r²SCAN+rVV10 relaxed, and moved no atom.", "The error is that of the walks' statistics and of the extrapolation from two supercells to an endless crystal, with an allowance for the fixed nodes and the pseudopotentials. That allowance, 0.06 eV per atom, mostly cancels between two forms of one formula. But a run scatters by about 0.02, or about its statistical error where that is larger, and such scatter doesn't cancel. The statistical error is a chosen aim, which longer walks would lower."], "structure": {"cell": {"a": 9.361, "b": 14.164, "c": 4.869, "beta": 98.75}, "sites": [["Nb", "4g", 0, 0.2061, 0], ["Nb", "4i", 0.2633, 0, 0.7387], ["F", "4i", 0.1273, 0, 0.4196], ["F", "4i", 0.3497, 0, 0.1117], ["F", "8j", 0.1138, 0.1873, 0.3436], ["F", "8j", 0.1218, 0.2911, 0.8718], ["F", "8j", 0.1237, 0.0966, 0.8788], ["F", "8j", 0.1277, 0.4017, 0.3585]], "relaxed_in": "r²SCAN+rVV10", "starting_structure": "a calculated one from the Materials Project"}, "values": {"cohesive_energy_by_diffusion_Monte_Carlo_in_eV_per_atom": 5.09, "correction_by_diffusion_Monte_Carlo_to_the_cohesive_energy_in_eV_per_atom": null}, "notes_on_the_results": {"notes": ["Cohesive energy by diffusion Monte Carlo: 5.09 ± 0.08 eV per atom, from free atoms with the same pseudopotentials, without zero-point motion.", "r²SCAN+rVV10 itself gives 5.23 eV per atom. The difference, −0.14, doesn't count as a correction, since this set-up may have a larger error for such a compound.", "The walks were in supercells of 24 and 72 atoms at a time step of 0.025 Ha⁻¹, and in the smaller at 0.05 too. Their cohesive energies were first corrected in LDA, by +0.002 and +0.001 eV per atom for their k-points, and by −0.294 and −0.098 for their size, after Kwee, Zhang and Krakauer (2008). The extrapolation to an endless crystal then changes the larger's by +0.032, and that to no time step by −0.116. The walks' statistics alone give an error of 0.039. In our tests, compounds of Nb, Mo, Rh, Pd, W and Pt were bound too weakly, by up to 1.5 eV for each such atom, so the cohesive energy of NbF₅ may be up to 0.25 eV per atom too low, beyond its error."], "on_the_method": {"uncertainty_of_the_calculation": {"cohesive energy": "0.08 eV per atom"}}}, "run_times": {"this_calculation": ["Quantum ESPRESSO, LDA ground states without and with the KZK finite-size correction (24 atoms, 4×4×4 k-mesh, 480 Ry cutoff): 23 min on 32 vCPUs (AMD EPYC)."]}}